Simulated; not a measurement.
{"material": "amorphous Al₂SiO₅", "defect": "interstitial N", "method": "These results are calculated by density functional theory, in the hybrid HSE06 unless a key names another functional. The film is modelled by 6 periodic cells, with no surface, which were chosen from 8 for a low energy, a wide gap and few dangling bonds. First the learned potential PET-MAD-S 1.6 quenched them from the melt at about 70 K/ps, with springs to keep hot anions from pairing. r²SCAN then aged each by keeping whichever of over 100 local disturbances lowered it, and r²SCAN+rVV10 relaxed it to zero stress. Plain r²SCAN then relaxed its atoms once more. Each site is a random hollow of a cell. The film only relaxes about the defect, and isn't melted or annealed with it, so an impurity that was there during growth may be bonded otherwise. The search can move the defect by a bond or more, and to another place at each charge. Our plane-wave PAW DFT code relaxed each charge at fixed volume and spin, first in r²SCAN (500 eV) from distorted starts and from the neighbouring charges' structures, and then in HSE06 (450 eV) from the best of those, at the k-point (¼, ¼, ¼), with Γ too for the band edges. Spin–orbit coupling and zero-point motion are left out. Charged cells have Kumagai and Oba's correction, and vertical levels that of Gake et al., both in our own code, with the film's dielectric constants from perturbation theory in r²SCAN, at Γ in one to three of its cells.", "known_error": "In our tests, mostly on vacancies, H and main-group guests in oxides and nitrides, a site's thermodynamic level in HSE06 moved by 0.05 eV in VASP at the same structures (root mean square), by 0.2 in a cell four times as large, and by 0.2 with 60% more starts, which moved a mean of six sites by 0.1. Most hardly moved, and a few by 1 eV or more. Those starts moved HSE06's vertical levels by 0.4 eV, and formation energies in both HSE06 and r²SCAN by 0.2, apart from two sites in Si₃N₄. Where we compared them, HSE06's gaps of such cells lay from about 1.5 eV under measured ones (SiO₂ and AlN) to about 1 over (Nb₂O₅), so whether a level near an edge is in a real film's gap isn't settled.", "check_against_measurements": "In HSE06, eleven vertical levels in amorphous oxides were 0.9 eV from measured absorption, photoemission and detrapping energies (root mean square), which misses our bar of 0.6, though an absorption also has the attraction that these leave out. The error in a change was 1.2 eV, against 2.1 for predicting none. HSE06's thermodynamic levels in two silicate glasses failed against redox potentials in melts: under 80% of pairs were in order, and changes were worse than predicting none. A melt compensates each charge and these cells don't, and the errors follow the defect's charge, by about 1 eV for each unit.", "warnings": ["Some of these results are doubtful; see the notes after them."], "definitions": "A level is the Fermi level at which two relaxed charges are equal in energy, whatever barrier lies between them. A vertical level keeps the atoms of its first charge, and has no attraction between electron and hole. Each method's edges are its own highest filled and lowest empty levels of the same cell with nothing added. They can be tail states, and they and the film's own traps can lie on the miscoordinated atoms that a fast quench leaves. U is the level at which a charge gains an electron less that at which it loses one. It is given only at sites where every carrier is on or beside the defect, so its mean needn't be the difference of the mean levels. A carrier counts as spread if under about half of it lies in a sphere of 15 atoms' volume. So small a cell can't hold a shallow, hydrogen-like state. A state with no unpaired electron is spin-restricted. Each method has its own state of each charge, which is the lowest that it found, except that one with a spread carrier has to be 0.7 eV lower to count, and one with a carrier trapped elsewhere 0.5 eV. Charges that weren't tried can be lower, as the film itself can trap further carriers. A bond is any contact within 0.45 Å of the covalent radii's sum that no third atom bridges at over 80°. Formation energies have the Fermi level at the method's own valence edge, and exchange atoms with N₂ molecules. They leave out what the glass itself gained, where undoing the defect shows a gain.", "charges_tried": ["+1", "0", "−1", "−2"], "charges_left_out_as_too_large_for_the_cell": ["−3"], "sites": 6, "levels": [{"charges": "+1/0", "above_valence_edge_in_hse06_ev": {"mean": 1.83, "standard_deviation": 0.49, "sites": 6}, "below_conduction_edge_in_hse06_ev": {"mean": 3.9, "standard_deviation": 0.43, "sites": 6}, "above_valence_edge_by_site_in_hse06_ev": [2.07, 2.24, 2.02, 1.6, 2.14, 0.95], "above_valence_edge_in_r2scan_ev": {"mean": 0.97, "standard_deviation": 0.51, "sites": 6}}, {"charges": "0/−1", "above_valence_edge_in_hse06_ev": {"mean": 2.97, "standard_deviation": 0.41, "sites": 6}, "below_conduction_edge_in_hse06_ev": {"mean": 2.76, "standard_deviation": 0.46, "sites": 6}, "above_valence_edge_by_site_in_hse06_ev": [3.6, 2.85, 2.34, 3.1, 3.03, 2.93], "above_valence_edge_in_r2scan_ev": {"mean": 2.09, "standard_deviation": 0.4, "sites": 6}}, {"charges": "−1/−2", "above_valence_edge_in_hse06_ev": {"mean": 3.37, "standard_deviation": 0.52, "sites": 6}, "below_conduction_edge_in_hse06_ev": {"mean": 2.36, "standard_deviation": 0.58, "sites": 6}, "above_valence_edge_by_site_in_hse06_ev": [3.38, 3.09, 3.34, 2.57, 3.94, 3.92], "above_valence_edge_in_r2scan_ev": {"mean": 2.33, "standard_deviation": 0.54, "sites": 6}}, {"charges": "0/−2", "above_valence_edge_in_hse06_ev": {"mean": 3.17, "standard_deviation": 0.32, "sites": 6}, "below_conduction_edge_in_hse06_ev": {"mean": 2.56, "standard_deviation": 0.4, "sites": 6}, "above_valence_edge_by_site_in_hse06_ev": [3.49, 2.97, 2.84, 2.83, 3.48, 3.42], "above_valence_edge_in_r2scan_ev": {"mean": 2.21, "standard_deviation": 0.34, "sites": 6}}], "vertical_levels": [{"from_charge": "+1", "to_charge": "0", "above_valence_edge_in_hse06_ev": {"mean": 4.13, "standard_deviation": 0.6, "sites": 5}, "below_conduction_edge_in_hse06_ev": {"mean": 1.61, "standard_deviation": 0.53, "sites": 5}, "above_valence_edge_by_site_in_hse06_ev": [4.1, 4.77, 4.29, null, 4.32, 3.15], "notes_on_hse06": ["At 1 of the 6 sites there is no value, as a carrier lay away from the defect, the orbital nearest the gap wasn't the defect's, the changed state wasn't found on it, or a calculation failed. The mean leaves such sites out."]}, {"from_charge": "0", "to_charge": "+1", "above_valence_edge_in_hse06_ev": {"mean": -0.18, "standard_deviation": 0.19, "sites": 5}, "below_conduction_edge_in_hse06_ev": {"mean": 5.95, "standard_deviation": 0.23, "sites": 5}, "above_valence_edge_by_site_in_hse06_ev": [0.05, -0.05, -0.3, -0.44, -0.17, null], "notes_on_hse06": ["At 4 of the 6 sites it lies within the valence band.", "At 1 of the 6 sites there is no value, as a carrier lay away from the defect, the orbital nearest the gap wasn't the defect's, the changed state wasn't found on it, or a calculation failed. The mean leaves such sites out."]}, {"from_charge": "0", "to_charge": "−1", "above_valence_edge_in_hse06_ev": {"mean": 5.45, "standard_deviation": 0.4, "sites": 6}, "below_conduction_edge_in_hse06_ev": {"mean": 0.29, "standard_deviation": 0.36, "sites": 6}, "above_valence_edge_by_site_in_hse06_ev": [5.8, 5.94, 5.35, 5.43, 5.37, 4.8], "notes_on_hse06": ["At 2 of the 6 sites it lies within the conduction band."]}, {"from_charge": "−1", "to_charge": "0", "above_valence_edge_in_hse06_ev": {"mean": 0.9, "standard_deviation": 0.36, "sites": 5}, "below_conduction_edge_in_hse06_ev": {"mean": 4.81, "standard_deviation": 0.4, "sites": 5}, "above_valence_edge_by_site_in_hse06_ev": [0.31, 1.12, null, 0.85, 1.24, 0.96], "notes_on_hse06": ["At 1 of the 6 sites there is no value, as a carrier lay away from the defect, the orbital nearest the gap wasn't the defect's, the changed state wasn't found on it, or a calculation failed. The mean leaves such sites out."]}, {"from_charge": "−2", "to_charge": "−1", "above_valence_edge_in_hse06_ev": {"mean": 1.02, "sites": 1}, "below_conduction_edge_in_hse06_ev": {"mean": 4.75, "sites": 1}, "above_valence_edge_by_site_in_hse06_ev": [1.02, null, null, null, null, null], "notes_on_hse06": ["At 5 of the 6 sites there is no value, as a carrier lay away from the defect, the orbital nearest the gap wasn't the defect's, the changed state wasn't found on it, or a calculation failed. The mean leaves such sites out."]}], "u_by_charge_in_hse06_ev": {"0": {"mean": 1.14, "standard_deviation": 0.64, "sites": 6}, "−1": {"mean": 0.4, "standard_deviation": 0.67, "sites": 6}}, "states_in_hse06": [{"charge": "+1", "sites_by_where_its_carriers_lie": {"on or beside the defect": 6}, "sites_where_it_is_the_lowest_of_the_charges_tried_somewhere_in_the_gap": 6, "sites_by_unpaired_electrons": {"0": 3, "2": 3}, "sites_by_element_with_most_spin": {"N": 3}, "sites_with_a_new_bond_between_anions": {"N–O": 6}, "spin_on_the_added_N_where_the_state_has_unpaired_electrons": {"mean": 1.33, "standard_deviation": 0.24, "sites": 3}, "bonds_of_the_added_N": {"O": {"mean_number": 1.2, "mean_length_angstrom": 1.3}, "Al": {"mean_number": 0.7, "mean_length_angstrom": 2.09}, "Si": {"mean_number": 0.5, "mean_length_angstrom": 1.83}}, "formation_energy_in_hse06_ev": {"mean": 1.94, "standard_deviation": 0.36, "sites": 6}, "formation_energy_in_r2scan_ev": {"mean": 2.69, "standard_deviation": 0.39, "sites": 6}}, {"charge": "0", "sites_by_where_its_carriers_lie": {"on or beside the defect": 6}, "sites_where_it_is_the_lowest_of_the_charges_tried_somewhere_in_the_gap": 6, "sites_by_unpaired_electrons": {"1": 6}, "sites_by_element_with_most_spin": {"N": 6}, "sites_with_a_new_bond_between_anions": {"N–O": 6}, "spin_on_the_added_N_where_the_state_has_unpaired_electrons": {"mean": 0.64, "standard_deviation": 0.11, "sites": 6}, "bonds_of_the_added_N": {"Al": {"mean_number": 1.3, "mean_length_angstrom": 1.92}, "O": {"mean_number": 1.0, "mean_length_angstrom": 1.34}, "Si": {"mean_number": 0.5, "mean_length_angstrom": 1.79}}, "formation_energy_in_hse06_ev": {"mean": 3.77, "standard_deviation": 0.45, "sites": 6}, "formation_energy_in_r2scan_ev": {"mean": 3.66, "standard_deviation": 0.42, "sites": 6}}, {"charge": "−1", "sites_by_where_its_carriers_lie": {"on or beside the defect": 6}, "sites_where_it_is_the_lowest_of_the_charges_tried_somewhere_in_the_gap": 4, "sites_by_unpaired_electrons": {"0": 6}, "sites_with_a_new_bond_between_anions": {"N–O": 6}, "bonds_of_the_added_N": {"Al": {"mean_number": 1.5, "mean_length_angstrom": 1.87}, "O": {"mean_number": 1.0, "mean_length_angstrom": 1.51}, "Si": {"mean_number": 0.8, "mean_length_angstrom": 1.72}}, "formation_energy_in_hse06_ev": {"mean": 6.75, "standard_deviation": 0.51, "sites": 6}, "formation_energy_in_r2scan_ev": {"mean": 5.75, "standard_deviation": 0.48, "sites": 6}}, {"charge": "−2", "sites_by_where_its_carriers_lie": {"on or beside the defect": 6}, "sites_where_it_is_the_lowest_of_the_charges_tried_somewhere_in_the_gap": 6, "sites_by_unpaired_electrons": {"1": 6}, "sites_by_element_with_most_spin": {"N": 6}, "spin_on_the_added_N_where_the_state_has_unpaired_electrons": {"mean": 0.82, "standard_deviation": 0.04, "sites": 6}, "bonds_of_the_added_N": {"Al": {"mean_number": 1.8, "mean_length_angstrom": 1.92}, "Si": {"mean_number": 1.0, "mean_length_angstrom": 1.76}}, "formation_energy_in_hse06_ev": {"mean": 10.12, "standard_deviation": 0.85, "sites": 6}, "formation_energy_in_r2scan_ev": {"mean": 8.08, "standard_deviation": 0.86, "sites": 6}}], "film": {"cells": 6, "atoms_in_a_cell": {"Al": 28, "O": 70, "Si": 14}, "atoms_of_all_its_cells_by_number_of_bonds_in_r2scan": {"Al": {"4": 94, "5": 68, "6": 6}, "O": {"2": 172, "3": 244, "4": 4}, "Si": {"4": 80, "5": 4}}, "density_in_r2scan_rvv10_g_per_cm3": 2.79, "static_dielectric_constant_in_r2scan": 6.5, "electronic_dielectric_constant_in_r2scan": 2.54, "gap_in_hse06_ev": 5.74, "gap_in_r2scan_ev": 4.6, "cells_found_to_trap_one_hole_stably_with_nothing_added_in_hse06": "6 of 6", "level_of_that_hole_above_valence_edge_in_hse06_ev": {"mean": 0.53, "standard_deviation": 0.25, "sites": 6}, "cells_found_to_trap_one_electron_stably_with_nothing_added_in_hse06": "3 of 6"}, "notes_on_the_results": {"warnings": ["HSE06 often shares a hole between two O in silica, as at five of our six sites of Al there, where spin resonance finds it on one."]}, "run_times": ["a batch of r²SCAN relaxations in our DFT code, 162 runs (112 to 113 atoms): 14 to 1,129 s each on 16 vCPUs (AMD EPYC).", "a batch of r²SCAN single points in our DFT code, 6 runs (112 atoms): 9 to 12 s each on 16 vCPUs (AMD EPYC).", "a batch of HSE06 relaxations in our DFT code, 40 runs (2 to 113 atoms): 13 to 505 s each on 16 vCPUs (AMD EPYC).", "a batch of HSE06 single points in our DFT code, 12 runs (112 to 113 atoms): 20 to 574 s each on 16 vCPUs (AMD EPYC)."]}